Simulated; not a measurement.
{"formula": "Sc3Cu2Al4", "space_group": "C2/m", "property": "plasma frequency and Fermi velocity", "method": {"name": "r²SCAN", "program": "The DFT code and BoltzTraP2 26.3.1", "known_error": "In our tests on 28 metals, its plasma frequencies missed the measured ones by 13% in the median and were mostly too high, most of all in the magnets Fe and FeSn, at 1.7 and 2.6 times the measured."}, "notes": ["BoltzTraP2 interpolated the bands from 988 irreducible k-points. The sums over the Fermi surface are at 300 K, without spin–orbit coupling. The plasma frequency is Drude's, unscreened. All electrons are taken to have one mean free path λ, which isn't calculated. Correlations that make electrons heavier are left out."], "values": {"plasma_frequency_eV": 3.83, "rms_fermi_velocity_1e5_m_per_s": 3.96, "resistivity_times_mean_free_path_1e-16_ohm_m2": 14.4, "lowest_plasma_frequency_eV": 3.28, "highest_plasma_frequency_eV": 4.33, "resistivity_times_mean_free_path_along_best_axis_1e-16_ohm_m2": 11.7, "resistivity_times_mean_free_path_along_worst_axis_1e-16_ohm_m2": 18.3}, "structure": {"cell": {"a": 9.879, "b": 4.345, "c": 8.153, "beta": 116.65}, "sites": [["Sc", "2a", 0, 0, 0], ["Sc", "4i", 0.3321, 0, 0.3389], ["Cu", "4i", 0.3963, 0, 0.7263], ["Al", "4i", 0.0474, 0, 0.3748], ["Al", "4i", 0.2766, 0, 0.9329]], "relaxed_in": "r²SCAN", "starting_structure": "a calculated one from the Alexandria database"}, "ground_state": {"method": "r²SCAN", "program": "dft", "energy_above_hull_meV_per_atom": 54, "magnetic_order": "none"}, "notes_on_the_results": {"notes": ["The plasma frequency is 4.33 eV at 8° from the normal to the bc plane, 3.81 at 8° from c and 3.28 along b, with a root mean square of 3.83. On their own k-mesh, these sums have 0.62 states per eV and atom at the Fermi level.", "The resistivity times λ is 11.7 × 10⁻¹⁶ Ω m² at 6° from the normal to the bc plane, 14.8 at 6° from c and 18.3 along b, with a harmonic mean of 14.4."]}, "run_times": {"this_property": ["r²SCAN single point with band energies, 5 runs (9 atoms, 288 k-points): from 7 s (bands at 134 k-points) to 18 s (bands at 988 k-points) on 16 vCPUs (AMD EPYC), summing to 58 s.", "BoltzTraP2, band interpolation and Boltzmann transport, 3 runs (9 atoms, 6 bands): from 5 s (134 irreducible k-points) to 7 s (988 irreducible k-points) on 4 vCPUs (AMD EPYC), summing to 18 s.", "Together these used 17 vCPU-minutes."]}}